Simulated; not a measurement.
{"formula": "Cu3NiTi8S16", "space_group": "R3m", "property": "electric field gradients and quadrupole couplings", "method": {"name": "r²SCAN", "program": "our DFT code", "known_error": "In our tests on 74 crystals, none a known magnet or with a U, 83 quadrupole couplings lay typically 10% from the measured ones, but small ones can be far off, and in four salts with nearly degenerate d orbitals Fe's Mössbauer splittings were mostly 1.6 to 3 times too large."}, "notes": ["The gradients are for atoms at rest. Vzz is the tensor's principal value of largest size. A coupling is the size of eQVzz/h, for the isotope's tabulated quadrupole moment Q (Stone, IAEA, INDC(NDS)-0833, 2021). A site's number counts its element's sites in the structure's order.", "The gradient at Ni is less sure than the known error says. In our repeats of gradients over 0.3 × 10²¹ V/m² that passed our other checks, our DFT code's and VASP's sizes differed by over a quarter at 17 of 48 sites of Ni and 12 of 44 of Ir, against 4% of all others.", "The gradients are those of the magnetic state, whose order, uneven filling of the orbitals or slight distortion can give a site a gradient or an asymmetry that the structure's symmetry forbids. Where it makes a site's atoms differ, the largest is given. An NQR line leaves out the hyperfine field of that order, which would split it.", "The remaining notes are on the crystal's structure and ground state.", "Without a U, r²SCAN can turn an insulating sulfide or selenide with moments into a metal, as r²SCAN did GaV₄S₈ in our tests, though most such metals had no gap in HSE06 either."], "caution": "Some of these results are doubtful; see the notes after them.", "values": {"sites": {"Cu1": {"Vzz_1e21_V_per_m2": 0.23, "asymmetry": 0.0, "Vzz_axis": "along c (towards a neighbouring S)", "isotope": "63Cu", "quadrupole_coupling_size_MHz": 1.2, "highest_NQR_line_MHz": 0.601}, "Cu2": {"Vzz_1e21_V_per_m2": 0.08, "asymmetry": 0.0, "Vzz_axis": "along c (towards a neighbouring S)", "isotope": "63Cu", "quadrupole_coupling_size_MHz": 0.446, "highest_NQR_line_MHz": 0.223}, "Cu3": {"Vzz_1e21_V_per_m2": -0.35, "asymmetry": 0.0, "Vzz_axis": "along c (towards a neighbouring S)", "isotope": "63Cu", "quadrupole_coupling_size_MHz": 1.88, "highest_NQR_line_MHz": 0.939}, "Ni": {"Vzz_1e21_V_per_m2": 0.03}, "Ti1": {"Vzz_1e21_V_per_m2": 1.81, "asymmetry": 0.0, "isotope": "49Ti", "quadrupole_coupling_size_MHz": 10.8, "highest_NQR_line_MHz": 2.32}, "Ti2": {"Vzz_1e21_V_per_m2": 1.39, "asymmetry": 0.0, "isotope": "49Ti", "quadrupole_coupling_size_MHz": 8.3, "highest_NQR_line_MHz": 1.78}, "Ti3": {"Vzz_1e21_V_per_m2": 1.35, "asymmetry": 0.34, "isotope": "49Ti", "quadrupole_coupling_size_MHz": 8.09, "highest_NQR_line_MHz": 1.71}, "Ti4": {"Vzz_1e21_V_per_m2": 1.49, "asymmetry": 0.56, "isotope": "49Ti", "quadrupole_coupling_size_MHz": 8.91, "highest_NQR_line_MHz": 1.85}, "S1": {"Vzz_1e21_V_per_m2": 1.65, "asymmetry": 0.0, "isotope": "33S", "quadrupole_coupling_size_MHz": 2.77, "highest_NQR_line_MHz": 1.38}, "S2": {"Vzz_1e21_V_per_m2": 1.32, "asymmetry": 0.0, "isotope": "33S", "quadrupole_coupling_size_MHz": 2.22, "highest_NQR_line_MHz": 1.11}, "S3": {"Vzz_1e21_V_per_m2": 1.94, "asymmetry": 0.0, "isotope": "33S", "quadrupole_coupling_size_MHz": 3.25, "highest_NQR_line_MHz": 1.63}, "S4": {"Vzz_1e21_V_per_m2": 1.82, "asymmetry": 0.0, "isotope": "33S", "quadrupole_coupling_size_MHz": 3.06, "highest_NQR_line_MHz": 1.53}, "S5": {"Vzz_1e21_V_per_m2": 1.76, "asymmetry": 0.13, "isotope": "33S", "quadrupole_coupling_size_MHz": 2.96, "highest_NQR_line_MHz": 1.48}, "S6": {"Vzz_1e21_V_per_m2": 1.92, "asymmetry": 0.11, "isotope": "33S", "quadrupole_coupling_size_MHz": 3.21, "highest_NQR_line_MHz": 1.61}, "S7": {"Vzz_1e21_V_per_m2": 1.58, "asymmetry": 0.34, "isotope": "33S", "quadrupole_coupling_size_MHz": 2.65, "highest_NQR_line_MHz": 1.35}, "S8": {"Vzz_1e21_V_per_m2": 1.68, "asymmetry": 0.22, "isotope": "33S", "quadrupole_coupling_size_MHz": 2.82, "highest_NQR_line_MHz": 1.42}}}, "structure": {"cell": {"a": 7.038, "c": 34.482}, "sites": [["Cu", "3a", 0, 0, 0], ["Cu", "3a", 0, 0, 0.1245], ["Cu", "3a", 0, 0, 0.4992], ["Ni", "3a", 0, 0, 0.6246], ["Ti", "3a", 0, 0, 0.3094], ["Ti", "3a", 0, 0, 0.814], ["Ti", "9b", 0.1682, 0.8318, 0.3949], ["Ti", "9b", 0.1688, 0.8312, 0.8965], ["S", "3a", 0, 0, 0.1896], ["S", "3a", 0, 0, 0.4343], ["S", "3a", 0, 0, 0.6878], ["S", "3a", 0, 0, 0.9349], ["S", "9b", 0.1598, 0.8402, 0.7696], ["S", "9b", 0.1646, 0.8354, 0.2701], ["S", "9b", 0.1726, 0.8274, 0.5217], ["S", "9b", 0.1739, 0.8261, 0.0209]], "relaxed_in": "r²SCAN", "starting_structure": "a guess, made by putting other elements into another crystal's structure, and relaxing or resizing it with learned potentials"}, "ground_state": {"method": "r²SCAN", "program": "our DFT code", "energy_above_hull_meV_per_atom": 0, "magnetic_order": "ferrimagnetic", "kind_of_order_is_decided_in_this_method": false}, "notes_on_the_results": {"notes": ["At Cu2, a coarser mesh of k-points changes the gradient by 16%.", "By Löwdin's projections, Cu1's d orbitals hold 9.71 electrons, and dxy + dx²−y² − (dxz + dyz)/2 − dz² is 0.00, with z along the axis of Vzz; Cu2's d orbitals hold 9.71 electrons, and dxy + dx²−y² − (dxz + dyz)/2 − dz² is 0.00, with z along the axis of Vzz; Cu3's d orbitals hold 9.71 electrons, and dxy + dx²−y² − (dxz + dyz)/2 − dz² is 0.00, with z along the axis of Vzz. These counts move charge from anions to cations, so they compare only between sites with like neighbours, and to about 0.03 electron. A positive imbalance makes Vzz more positive, but uneven p orbitals, which aren't counted, often outweigh it.", "At Ni, Ti1, Ti2, Ti3, Ti4, S1, S2, S3, S4, S5, S6, S7 and S8, a coarser mesh of k-points may change the gradient by up to a quarter, or by 0.04 × 10²¹ V/m² where it is small.", "At Ni the asymmetry comes out as 0.00, and 61Ni's coupling and highest NQR line as 0.131 and 0.066 MHz. Only Vzz is given as a value, and it shows only that the gradient is near zero, since in a metal so small a one may be mostly the k-mesh's noise.", "The remaining notes are on the crystal's structure and ground state.", "The magnetic order is undecided, since the lowest states are too close to rank with confidence. DFT often gives a metal weak moments that the real one lacks, so this one's may not be real."]}, "run_times": {"this_property": ["Our DFT code, r²SCAN single point with electric field gradients, 2 runs (28 atoms, spin-polarised): 92 s (108 k-points) and 2.5 min (242 k-points) on 16 vCPUs (AMD EPYC).", "Our DFT code, r²SCAN single point (28 atoms, 196 k-points, spin-polarised): 3.4 min on 16 vCPUs (Intel Xeon).", "Together these used 2.0 vCPU-hours."]}}